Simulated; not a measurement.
{"formula": "Ag2SnTeSe2", "space_group": "Cmc2_1", "property": "point defect", "of": {"defect": "interstitial H"}, "method": {"name": "HSE06 supercell at one k-point, with the atoms held where r²SCAN+rVV10 left them after a search in PBEsol, and corrected for its size", "program": "VASP 6.6.1, with our DFT code for the band gap and the permittivities, and pydefect 0.10.1 for the correction"}, "notes": ["Charges from +1 to −1 were calculated, in a supercell of 48 atoms whose images lie 10.5 Å apart. There, at one mean-value k-point, away from Γ, VASP relaxed twelve defect structures with PBEsol, and then, with r²SCAN+rVV10, the best at each charge that the defect held. A relaxation stops, often at its first step in the second functional, once it is predicted to gain under 4 meV more in the first or 8 meV in the second, and that gain is counted. One that runs out of steps may have up to 50 meV left. The size correction (after Kumagai and Oba) uses a static permittivity of 10.7 to 12.9 by axis, from our DFT code's perturbation theory with r²SCAN. That functional gives this crystal a direct gap of only 0.27 eV, so the permittivity is a rough one, from a coarse k-mesh that avoids the points of high symmetry.", "A shallow level's depth isn't the hybrid's own, since the model takes its mass and permittivity from the study in r²SCAN.", "The remaining notes are on the crystal's structure and ground state.", "The ground state's two gaps alone don't show whether spin–orbit coupling has inverted the bands.", "r²SCAN+rVV10 puts Cu's and Ag's filled d levels too high, so such a compound's gap is typically 0.6 to 1.1 eV too narrow, and can close."], "caution": "Some of these results are doubtful; see the notes after them.", "values": {"host_band_gap_eV": 0.75, "stable_charges": [1, 0], "transition_levels": [{"charges": "+1/0", "above_valence_band_eV": 0.75, "below_conduction_band_eV": 0.0, "kind": "shallow donor"}]}, "structure": {"cell": {"a": 12.781, "b": 7.557, "c": 7.246}, "sites": [["Ag", "8b", 0.1724, 0.1549, 0], ["Sn", "4a", 0, 0.3161, 0.4534], ["Te", "4a", 0, 0.3271, 0.8446], ["Se", "8b", 0.1682, 0.1672, 0.3611]], "relaxed_in": "r²SCAN+rVV10", "starting_structure": "a calculated one from the Alexandria database"}, "ground_state": {"method": "r²SCAN+rVV10", "program": "our DFT code", "energy_above_hull_meV_per_atom": 61, "magnetic_order": "none"}, "notes_on_the_results": {"notes": ["VASP then ran HSE06 on four of the defect's structures and on the perfect cell, with the atoms held. Those are the states that were stable in r²SCAN or might become so, and the hybrid hasn't tested any other charge. The valence-band top is the perfect cell's highest level, moved by r²SCAN's step from its k-point to the true top, and the gap of 0.7 eV is HSE06's by our DFT code. These values leave out spin–orbit coupling, which narrows the ground state's gap by 0.09 eV.", "As the Fermi level rises through the gap, the defect's charge goes from +1 to 0. (+1/0) is shallow: no deeper state of its electron was found, and a hydrogen-like model with a calculated band mass of 0.085 free-electron masses binds it by under 0.01 eV. No negative state was found to be stable in the gap (though −1 misses by only 0.02 eV).", "Counting from the valence-band top, the study from r²SCAN+rVV10's energies, in the same gap, has (+1/−1) at 0.62 eV.", "At a charge of +1, it has 1 Se at 1.52 Å, and one Ag atom has moved 0.8 Å away from it.", "In r²SCAN+rVV10 the lowest state at a charge of −1 came from the proton's own structure, and lies 0.38 eV below the best from the other starting structures. From +1 to that state the H stays bonded to Se, and one Sn–Te bond lengthens from 2.78 to 4.13 Å.", "Only its likeliest places were calculated, so a lower one may have been missed. With so narrow a gap in r²SCAN the bands are far from parabolic, so the band mass is rough, and so is a shallow level's depth. Only the nearest neighbours are listed, so longer bonds may be left out."], "on_the_method": {"known_error": "This sort of defect wasn't checked systematically, but donors' levels deeper than 0.1 eV were 0.3 eV from measured ones on average, and anion vacancies' 0.5 eV."}}, "run_times": {"this_property": ["Our DFT code, r²SCAN single point, 2 runs (12 atoms): 8 s (36 k-points) and 26 s (5×5×5 k-mesh) on 4 vCPUs.", "Our DFT code, r²SCAN single point with band energies, 3 runs (12 atoms, 72 k-points): from 17 s (bands at 4 k-points) to 1.8 min (bands at 76 k-points) on 4 vCPUs (Intel Xeon), summing to 2.4 min.", "Our DFT code, HSE06 single point with band energies, 2 runs (12 atoms, 60 k-points): 3.6 min (bands at 2 k-points) and 4.6 min (bands at 5 k-points) on 16 vCPUs (AMD EPYC).", "Our DFT code, HSE06 single point (12 atoms, 60 k-points): 3.1 min on 16 vCPUs (AMD EPYC).", "Our DFT code, r²SCAN single point with band energies (12 atoms, 64 k-points, bands at 4 k-points): 22 s on 4 vCPUs (AMD EPYC).", "Our DFT code, r²SCAN DFPT permittivity and Born charges with their ground state (12 atoms, 3×3×3 k-mesh): 4.0 min on 16 vCPUs (AMD EPYC).", "Our DFT code, r²SCAN DFPT Γ-point phonons with their ground state (12 atoms, 3×3×3 k-mesh): 17 min on 16 vCPUs (AMD EPYC).", "pydefect, finite-size charge corrections, 20 runs: 2 to 4 s each on 4 vCPUs (AMD EPYC), summing to 53 s.", "Its runs, timed or not, include those on the perfect crystal, and the semilocal search for the defect's structures."]}}